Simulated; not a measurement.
{"formula": "CaLaAsS", "space_group": "R3m", "property": "spin–orbit splittings at the band edges", "method": {"name": "r²SCAN with spin–orbit coupling", "program": "dft", "known_error": "In our tests on 11 semiconductors with no atom heavier than tellurium, r²SCAN's split-off energies were typically 5% under the measured ones (in Carrier and Wei, arXiv:cond-mat/0403409), while its gaps are usually too narrow, and its spin splittings have had only one test against measurement (Sakano et al., arXiv:1205.3005)."}, "notes": ["The bands, and so the gap, were made self-consistent with spin–orbit coupling, with no atom moved.", "Coordinates of k are in the reciprocal axes of the conventional cell."], "caution": "Some of these results are doubtful; see the notes after them.", "structure": {"cell": {"a": 4.251, "c": 20.374}, "sites": [["Ca", "3a", 0, 0, 0], ["La", "3a", 0, 0, 0.4983], ["As", "3a", 0, 0, 0.7497], ["S", "3a", 0, 0, 0.2511]], "relaxed_in": "r²SCAN+rVV10", "starting_structure": "a calculated one from the Alexandria database"}, "values": {"r²SCAN_gap_without_the_coupling_eV": 0.93, "r²SCAN_gap_with_the_coupling_eV": 0.86, "valence_top_at": "Γ", "conduction_bottom_at": "zone-boundary point k = (0, 0.5, 1)", "valence_spin_splitting_meV": 0, "valence_spin_splitting_coefficient_α_eV_Å": "under 0.05", "conduction_spin_splitting_meV": 0, "conduction_spin_splitting_coefficient_α_eV_Å": 0.13}, "ground_state": {"method": "r²SCAN+rVV10", "program": "dft", "energy_above_hull_meV_per_atom": 94, "magnetic_order": "none"}, "notes_on_the_results": {"notes": ["Without the coupling, the valence edge at Γ has three levels within 353 meV. With it, the second pair of levels there lies 117 meV lower than the first, and the third 454 meV lower. The closest fit to one threefold level has a split-off energy of 211 meV. That doesn't count as a value, since levels so far apart may be unrelated, and fit by chance.", "Without the coupling, the conduction edge isn't a threefold level that lies clear of the other bands, so it gets no split-off energy.", "Spins at the valence edge: the band's two branches lie within 1 meV of each other. Near Γ they have no splitting that is linear in k, or one with a coefficient under 0.05 eV Å.", "Spins at the conduction edge: the band's two branches lie within 1 meV of each other. Near the zone-boundary point k = (0, 0.5, 1) they part by 2αk, with a linear coefficient α of 0.13 eV Å along [1 0 0] and next to nothing across it. The spins keep mostly to one axis, roughly along [1 2 0]. Their component along it makes up 100% of their squared length, with each direction of k weighted by its splitting squared. The points that are equivalent to it, or nearly, have other axes, and over them all the share is 39%. Rashba's pattern makes up 52% of the spins' squared length, with the same weights.", "The remaining notes are on the crystal's structure and ground state.", "At its size, the gap in r²SCAN+rVV10 is typically 20 to 40% too narrow, by our tests, and can be under half the real one."]}, "run_times": {"this_property": ["r²SCAN single point, 2 runs (4 atoms): 6 s (108 k-points) and 9 s (392 k-points) on 4 vCPUs (AMD EPYC).", "r²SCAN single point with band energies, 3 runs (4 atoms, 242 k-points): from 8 s (bands at 21 k-points) to 15 s (bands at 150 k-points) on 4 vCPUs (AMD EPYC), summing to 31 s.", "r²SCAN+SOC single point with band energies (4 atoms, 196 k-points, with a search for the band edges over many further k-points): 11 s on 16 vCPUs (AMD EPYC).", "Together these used 6.0 vCPU-minutes."]}}